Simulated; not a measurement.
{"formula": "Mg5Te4S", "space_group": "I-4m2", "property": "orbital make-up of the electronic states", "method": {"name": "r²SCAN+rVV10, with Löwdin's projections of the states", "program": "our DFT code", "known_error": "In our tests on 61 crystals, our DFT code and VASP agreed within 0.05 eV on a centre and 1 point on a share nine times in ten, but another choice of orbitals often changes a share by 10 to 60% of itself, and typically moves a centre by 0.1 eV, or by 0.3 for an early metal's d and 0.7 for a metal's p."}, "notes": ["Our DFT code projects the states on free atoms' orbitals, made orthogonal by Löwdin's method, and our own script averages over energy, so counts and shares are approximate.", "A shell's centre is the mean energy of the middle 80% of its filled states, over all its element's atoms, and its marks are the means around their 10% and 90% points. Its count includes its share of the bonds, so a formally empty shell has one too.", "Energies are from the valence-band top, and states are counted down to −17 eV. A shell may have gaps between its marks, so its centre is a mean and needn't be a level. Weight in a distant band can pull a mark far out, and the centre too.", "The shares of the highest filled and the lowest empty state are means over any states that are degenerate with them. Those within 0.3 eV can differ, since a flatter band nearby can outweigh that state.", "These states are calculated without spin–orbit coupling, which would split Te 5p.", "The remaining notes are on the crystal's structure and ground state.", "The gap in r²SCAN+rVV10 is typically 20 to 30% too narrow, by our tests.", "With spin–orbit coupling a gap in r²SCAN+rVV10 is usually too narrow, so it needn't be nearer the real one than the gap without."], "caution": "Some of these results are doubtful; see the notes after them.", "values": {"filled_shells": {"Te 5s": {"electrons_per_atom": 1.9, "centre_eV": -9.88, "lower_mark_eV": -10.2, "upper_mark_eV": -9.3}, "Te 5p": {"electrons_per_atom": 5.3, "centre_eV": -1.38, "lower_mark_eV": -2.9, "upper_mark_eV": -0.4}, "S 3p": {"electrons_per_atom": 5.4, "centre_eV": -2.28, "lower_mark_eV": -3.5, "upper_mark_eV": -0.9}}, "shares_within_0.3_eV_of_the_valence_band_top_percent": {"Te 5p": 93, "S 3p": 4, "the rest": 3}, "shares_within_0.3_eV_of_the_conduction_band_bottom_percent": {"Te 5s": 9, "Te 5p": 5, "S 3p": 1, "the rest": 85}, "shares_of_the_highest_filled_state_percent": {"Te 5p": 95, "S 3p": 3, "the rest": 2}, "shares_of_the_lowest_empty_state_percent": {"Te 5s": 16, "Te 5p": 2, "the rest": 83}}, "structure": {"cell": {"a": 4.466, "c": 30.953}, "sites": [["Mg", "2a", 0, 0, 0], ["Mg", "4e", 0, 0, 0.2126], ["Mg", "4e", 0, 0, 0.3932], ["Te", "4f", 0, 0.5, 0.0534], ["Te", "4f", 0, 0.5, 0.6598], ["S", "2c", 0, 0.5, 0.25]], "relaxed_in": "r²SCAN+rVV10", "starting_structure": "a calculated one, made by putting other elements into a structure from the Materials Project or the Crystallography Open Database and relaxing it with the learned potential PET-OMat"}, "ground_state": {"method": "r²SCAN+rVV10", "program": "our DFT code", "energy_above_hull_meV_per_atom": 38, "magnetic_order": "none"}, "notes_on_the_results": {"notes": ["The rest of the states lies in shells that aren't named, such as most elements' outer s, or in no orbital, as between the atoms. At the conduction-band bottom it is so large that the named shells are a poor description. Most metals' empty p shells aren't projected on, so their neighbours' counts and shares take in part of that weight."]}, "run_times": {"this_property": ["Our DFT code, r²SCAN+rVV10 single point with density of states (10 atoms, 6×6×6 k-mesh, 13×13×13 k-mesh for the density of states): 54 s on 16 vCPUs (AMD EPYC)."]}}